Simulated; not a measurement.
{"formula": "Sm2As4O9", "space_group": "P-1", "property": "band gap", "method": {"name": "HSE06, without phonons or spin–orbit coupling", "program": "our DFT code"}, "notes": ["Real 4f levels can lie within the gap, and absorb light below it.", "Coordinates of k are in the reciprocal axes of the conventional cell.", "The remaining notes are on the crystal's structure and ground state.", "Sm is calculated as trivalent, with its 4f electrons held in the core, so their moment and levels are left out. Its PAW file is pslibrary's, regenerated with an added f projector that was set by agreement with VASP.", "Sm's empty 4f level may really lie below the conduction band, and narrow the gap."], "structure": {"cell": {"a": 6.825, "b": 7.588, "c": 9.661, "alpha": 96.01, "beta": 104.06, "gamma": 104.44}, "sites": [["Sm", "2i", 0.2212, 0.0319, 0.4072], ["Sm", "2i", 0.2512, 0.5581, 0.3813], ["As", "2i", 0.1805, 0.2745, 0.0672], ["As", "2i", 0.2484, 0.4197, 0.7119], ["As", "2i", 0.3074, 0.8502, 0.705], ["As", "2i", 0.3188, 0.7408, 0.0837], ["O", "2i", 0.0032, 0.7258, 0.3306], ["O", "2i", 0.1007, 0.8215, 0.9967], ["O", "2i", 0.1278, 0.9601, 0.6261], ["O", "2i", 0.1335, 0.6036, 0.6426], ["O", "2i", 0.1782, 0.5158, 0.1183], ["O", "2i", 0.2202, 0.2494, 0.2474], ["O", "2i", 0.3433, 0.3704, 0.5604], ["O", "2i", 0.367, 0.8384, 0.2625], ["O", "2i", 0.4094, 0.8323, 0.5522]], "relaxed_in": "r²SCAN", "starting_structure": "a calculated one from the Materials Project"}, "values": {"band_gap_eV": 4.47, "gap_type": "indirect", "valence_top_at": "zone-boundary point k = (0.5, 0, 0)", "conduction_bottom_at": "Γ", "least_direct_gap_eV": 4.57, "least_direct_gap_at": "Γ"}, "ground_state": {"method": "r²SCAN", "program": "our DFT code", "energy_above_hull_meV_per_atom": 2, "band_gap_eV": 3.69, "magnetic_order_without_4f_moments": "none"}, "notes_on_the_results": {"on_the_method": {"known_error": "In our tests on crystals other than halides to which it gave 4 to 6 eV, HSE06 missed 14 measured band gaps by 0.4 eV on average, nearly always too narrow, and 28 edges of absorption by as much, either way."}}, "run_times": {"this_property": ["Our DFT code, HSE06 single point with band energies (30 atoms, 18 k-points, bands at 7 k-points): 7.8 min on 16 vCPUs (AMD EPYC)."]}}